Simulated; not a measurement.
{"formula": "BaAu2Bi2", "space_group": "I4/mmm", "property": "relaxed structure and formation energy", "method": {"name": "r²SCAN+rVV10", "program": "our DFT code"}, "notes": ["A learned potential took the relaxation's first steps, and DFT finished it. No distortion of lower symmetry was looked for, except any that an order of spins or orbitals brings, so the crystal may be unstable against one.", "The values with spin–orbit coupling rest on a further run, with no atom moved. All the others leave it out. In our tests on six compounds, our DFT code and VASP differed by 0.01 eV per atom on average in the coupling's effect on the formation energy.", "The hull is built from a list of measured and predicted phases of these elements, in the same method. Most of those were relaxed by a learned potential and then loosely by DFT, which in a few left the potential's cell as it was.", "In our tests the cohesive energies of 22 transition metals missed by 0.4 eV per atom on average, and a compound carries its elements' errors in proportion.", "Without spin–orbit coupling, which lowers free atoms of Tl, Pb, Bi and Po, the cohesive energy is too high.", "The formation energy is relative to bcc Ba, fcc Au and rhombohedral Bi."], "values": {"formation_energy_eV_per_atom": -0.536, "energy_above_hull_meV_per_atom": 34, "cohesive_energy_eV_per_atom": 3.53, "band_gap_eV": 0.0, "states_at_fermi_level_per_eV_per_atom": null, "unenhanced_sommerfeld_coefficient_mJ_per_K2_per_mol_of_atoms": null, "density_g_per_cm3": 11.06, "volume_Å3_per_atom": 28.49, "magnetic_order": "none", "formation_energy_with_spin_orbit_eV_per_atom": -0.52, "band_gap_with_spin_orbit_eV": 0.0, "states_at_fermi_level_with_spin_orbit_per_eV_per_atom": null, "dimensions_of_bonding": 3, "is_polar": false, "nearest_neighbours_Å": {"Au–Au": 2.65, "Au–Bi": 3.01, "Ba–Au": 3.59}, "neighbours": {"Ba": "8 Au at 3.59 Å and 8 Bi at 3.97 Å", "Au": "1 Au at 2.65 Å, 4 Bi at 3.01 Å and 4 Ba at 3.59 Å", "Bi": "4 Au at 3.01 Å, 4 Bi at 3.34 Å and 4 Ba at 3.97 Å [distorted cuboctahedron]"}, "lowest_mixture_of_other_formulas": [{"formula": "BaAuBi", "space_group": "P6_3/mmc", "share_of_atoms": 0.562, "formation_energy_eV_per_atom": -0.918}, {"formula": "AuBi2", "space_group": "Pa-3", "share_of_atoms": 0.319, "formation_energy_eV_per_atom": -0.003, "structure_is_by_analogy": true}, {"formula": "Ba2Au17", "space_group": "R-3m", "share_of_atoms": 0.119, "formation_energy_eV_per_atom": -0.297, "structure_is_from": "Alexandria"}], "energy_above_that_mixture_meV_per_atom": 17}, "structure": {"cell": {"a": 4.723, "c": 12.77}, "sites": [["Ba", "2a", 0, 0, 0], ["Au", "4e", 0, 0, 0.3962], ["Bi", "4d", 0, 0.5, 0.25]], "relaxed_in": "r²SCAN+rVV10", "before_relaxation": {"source": "a calculated one from the Alexandria database", "space_group": "I4/mmm", "cell": {"a": 4.797, "c": 13.013}, "sites": [["Ba", "2a", 0, 0, 0], ["Au", "4e", 0, 0, 0.3961], ["Bi", "4d", 0, 0.5, 0.25]]}}, "notes_on_the_results": {"notes": ["The crystal lies 34 meV per atom above another structure of this formula, one built by analogy in space group P2_1/m. That structure has a formation energy of −0.570 eV per atom and 28.4 Å³ per atom, and is listed with 10 atoms in its primitive cell. On its own mesh of k-points, that structure's gap is zero in r²SCAN+rVV10.", "No lower state came from starting with parallel spins.", "No value is given for the states at the Fermi level or the Sommerfeld coefficient, since the k-mesh may be too coarse for them."], "on_the_method": {"known_error": "On compounds with a large volume per atom in our tests, it missed measured formation enthalpies by 0.06 eV per atom and volumes by 1.7% on average. Its competing phases and elements may have used any of our builds. Put on one zero, their energies agreed within 0.13 meV per atom in nine of ten, but about one magnetic run in fifty ended in another state."}}, "run_times": {"relaxation_and_ground_state": ["The learned potential PET-MAD, first guess at the structure, which DFT may not use (5 atoms): 11 s on 4 vCPUs (AMD EPYC).", "Our DFT code, r²SCAN+rVV10 single point, 5 runs (5 atoms): from 11 s (243 k-points, light settings) to 23 s (800 k-points) on 4 vCPUs (Intel Xeon), summing to 81 s.", "Our DFT code, r²SCAN+rVV10 relaxation (5 atoms, 256 k-points, 7 steps): 36 s on 4 vCPUs (Intel Xeon).", "Our DFT code, r²SCAN+rVV10 single point with band energies (5 atoms, 288 k-points, bands at 153 k-points): 28 s on 4 vCPUs (Intel Xeon).", "Our DFT code, r²SCAN+rVV10 single point with density of states (5 atoms, 147 k-points, 1,176-point k-mesh for the density of states): 26 s on 4 vCPUs (Intel Xeon).", "Our DFT code, r²SCAN+rVV10+SOC single point with density of states (5 atoms, 147 k-points, 1,176-point k-mesh for the density of states): 11 s on 16 vCPUs (AMD EPYC).", "Together these used 15 vCPU-minutes."]}}